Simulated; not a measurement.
{"formula": "VMoO5", "space_group": "P4/n", "property": "relaxed structure and ground state", "method": {"name": "LDA", "program": "dft", "in_general": "The crystal is relaxed with density functional theory in a plane-wave PAW code, using LDA, the local density approximation, with spin. DFT starts from a learned potential's guess (PET-MAD or PET-OMat) where that lies near the starting structure, and from the starting structure too where the guess goes far. A few collinear magnetic orders are tried wherever a moment survives, and the relaxation keeps the starting symmetry unless such an order lowers it. All this is at 0 K, for perfectly ordered crystals, without zero-point energy, spin–orbit coupling, a Hubbard U or long-range dispersion forces.", "caveats": ["The ground state's runs didn't search the filling of the open d or f shell, so a state of lower energy, perhaps with a gap, may have been missed.", "Its PAW files were made for PBE, and in tests two programs' LDA formation energies typically differed by 0.01 eV per atom, and by 0.02 in oxides."]}, "caution": "Some of these results are doubtful; see the notes after them.", "values": {"volume_Å3_per_atom": 12.61, "density_g_per_cm3": 4.27, "formation_energy_eV_per_atom": -2.376, "band_gap_eV": 0.0, "magnetic_order": "antiferromagnetic", "net_spin_moment_μB_per_formula_unit": 0.0, "largest_atomic_spin_moment_μB": 0.32}, "structure": {"origin_choice": 2, "cell": {"a": 6.574, "c": 4.085}, "sites": [["V", "2c", 0.25, 0.25, 0.3441], ["Mo", "2a", 0.25, 0.75, 0], ["O", "2c", 0.25, 0.25, 0.7363], ["O", "8g", 0.0309, 0.7405, 0.7508]], "relaxed_in": "LDA", "starting_structure": "a measured one from the Crystallography Open Database", "before_relaxation": {"space_group": "P4/n", "origin_choice": 2, "cell": {"a": 6.608, "c": 4.265}, "sites": [["V", "2c", 0.25, 0.25, 0.3395], ["Mo", "2a", 0.25, 0.75, 0], ["O", "2c", 0.25, 0.25, 0.7327], ["O", "8g", 0.0377, 0.7034, 0.7597]]}}, "measured": ["Measured at an unlisted temperature: a = 6.608 Å and c = 4.265 Å (Acta Chemica Scandinavica 20, 722, 1966; COD 1535988). The relaxed volume is 5.2% smaller. In the measured cell, the relaxed fractional coordinates put every atom within 0.26 Å of its measured place."], "notes_on_the_results": {"notes": ["Relaxed VMoO₅: space group P4/n, 14 atoms in the primitive cell, 12.61 Å³ per atom, 4.27 g/cm³", "Neighbours: V has 5 O (1 at 1.60 and 4 at 1.89 Å) [VO₅ square pyramid; 1 more O at 2.48 Å]. Mo has 4 O at 1.76 Å [MoO₄ tetrahedron]. O1 has 1 V at 1.60 Å. O2 has 1 Mo at 1.76 Å and 1 V at 1.89 Å (Mo–O–V 156°). The shortest V–Mo distance is 3.58 Å.", "The strongest bonds, judged by their lengths, form layers, but the longer bonds between those add up to enough for the network to count as three-dimensional. They wouldn't if all were about 0.1 Å longer, so calling it three-dimensional says little about how firmly the layers hold.", "DFT ends in this structure both from the starting structure and from a learned potential's guess.", "Formation energy: −2.376 eV per atom, from bcc V (space group Im-3m), bcc Mo (space group Im-3m) and O₂ molecules.", "Magnetism: antiferromagnetic, with no net moment. Spins are parallel out to 4.08 Å, and opposed in all of the V–V pairs at 4.82 Å and in all at 5.43 Å. The spins form alternating (100) layers, 3.3 Å apart. The moments within atomic spheres, whose radii are about 0.4 of each atom's shortest bond and so grow with it, are V ±0.32, O1 ±0.04 μB.", "No state is clearly lower than this one, of those found from eight collinear starts. On the structure relaxed from parallel spins, rougher runs with fewer k-points give the states these energies in meV per V, by the share of V–V pairs that are opposed: all at 4.05 Å and none at 4.83 Å, −19.3; this order (none at 4.05 Å and all at 4.83 Å), −19.3; parallel (0.1 μB on V), 0; no moments, +3.0. With each relaxed and with the full k-points, this state lies 18.2 meV per V below the state without moments.", "Band gap (LDA): none, or under 0.05 eV, as the valence and conduction bands touch or nearly do. The density of states at the Fermi level, averaged over about 0.1 eV, is 0.09 per eV per atom."]}, "run_times": {"this_calculation": ["LDA single point, 8 runs: from 5 s (14 atoms, 48 k-points, spin-polarised) to 27 s (14 atoms, 128 k-points, spin-polarised, light settings) on 4 vCPUs, summing to 2.2 min.", "LDA single point, 2 runs (28 atoms, 64 k-points, spin-polarised, light settings): 10 to 15 s each on 16 vCPUs.", "LDA relaxation, 11 runs: from 8 s (14 atoms, 504 k-points, 3 steps) to 39 s (28 atoms, 108 k-points, spin-polarised, 12 steps) on 16 vCPUs, summing to 4.0 min.", "LDA relaxation, 2 runs (14 atoms, 72 k-points, spin-polarised, 9 steps): 52 to 59 s each on 4 vCPUs (Intel Xeon).", "LDA single point with band energies, 3 runs (14 atoms, 504 k-points, spin-polarised): from 15 s (bands at 12 k-points) to 45 s (bands at 578 k-points) on 16 vCPUs (AMD EPYC), summing to 89 s.", "Together these used 1.9 vCPU-hours."]}}